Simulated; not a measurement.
{"film": "amorphous In–Zn oxide (In:Zn = 1:2)", "defect": "one added H", "method": "Plane-wave PAW DFT in VASP 6.6.1, with the potentials In_d, Ga_d_GW, Zn, O and H, at 450 eV, in a periodic amorphous cell of about 72 metal atoms, made self-consistent at the one k-point (¼, ¼, ¼). Each run begins with a rough one in PBEsol, which in a charged cell gives a BRMIX warning, as it starts from neutral atoms. Every run is a single point at a structure that r²SCAN relaxed in our DFT code, in a cell that a learned potential had quenched. A defect's structure is a minimum from a search about one site. It needn't be the lowest there, nor its charge the stable one. The cell has one defect for about 100 O, and a uniform background cancels any charge. Its O are matched to the perfect film's by the least movement, which also names any vacant site, and a distance from the defect is from the nearest of that site and its H. The O K edge is the absorption of X-rays by one O's 1s electron, in the dipole approximation, as the mean of three polarisations. The cell is made self-consistent, without spin, with a whole 1s electron or half of one taken from that O and from the cell, in the meta-GGA r²SCAN or LAK. With that density held, the empty levels are found at four special k-points. A line's energy is its level, plus the cost in total energy of the whole hole in the same functional, plus one constant for each method, which puts crystalline ZnO's highest peak at 537.6 eV, the median of seven published spectra, which span 1.1 eV. Lines are Gaussians, 1 eV wide at half height, and there are no vibrations or excitations of a second electron. Everything is for 528 to 548 eV. The edge is where the cross-section first reaches 0.25 Mb, the mean energy is weighted by it, and a peak is a maximum that stands out by 3% of the highest. An initial-state shift is the depth of r²SCAN's 1s level with no hole, less the mean in the perfect cell. For that, the levels of the half of the atoms that lie furthest from the defect are aligned with the perfect cell's. The O is the hydroxyl's, or at a vacancy the one within 4 Å whose level the vacancy changes most, up or down. It's compared with the O at the same site of the perfect film. A film's spectrum would be the mean over all its O. The initial-state shifts aren't corrected for the charged defect's periodic images or background. In, Ga and Zn count as bonded to O within 2.65, 2.35 and 2.5 Å, and to H within 2.45, 2.2 and 2.25, and H to O within 1.3.", "film's_making": "The film is modelled by 7 cubic, periodic and stoichiometric cells of 156 atoms, with no surface and no hydrogen of their own. A learned potential cooled each from a melt, at 10 K/ps from 1,900 to 700 K, at no pressure. 1 more of this film's cells was dropped for beginning to crystallise. r²SCAN relaxed the cells to zero pressure, though a cube keeps a shear stress of about 1 GPa, and aged them: it put a vacancy (neutral, and +2) or a proton at each O, or a hydride beside each metal atom, relaxed, undid that and relaxed again, and kept any form that was over 0.04 eV lower with no O–O or metal–metal bond. A wider search can still find lower ones. A sputtered or ALD film isn't made so, and its structure may differ.", "known_errors": "At three sites in r²SCAN with a whole hole, a 3×3×3 mesh in place of the four k-points changed the cross-section by 1% on average, and moved the edge and peaks by at most 0.1 eV, though a faint peak can come or go. No larger cell was tried, and no second code has repeated a spectrum.", "lab_check": "Six measured peaks of crystalline β-Ga₂O₃, In₂O₃ and Mg(OH)₂ were compared with our nearest ones. On the scale that we had fixed beforehand, from the highest peaks of ZnO and MgO, r²SCAN's with a whole hole were 1.0 eV off on average, or 30% of the peaks' spacing, which misses our bar of 15%. That matched different peaks of MgO, so after seeing the spectra we set the scale here on ZnO alone. On it the miss is 0.5 eV (15%) with a whole hole in either functional, which is no fresh test. Half a hole does as well on the oxides, but gives no separate first peak in the hydroxide. The heights weren't checked, and we found no measured spectrum of a film like these or of a defect.", "series": "O K edges: added H atoms in amorphous In–Zn oxide (In:Zn = 1:2)", "cell": {"name": "cell 1, site 143", "atoms_with_no_defect": "In24 Zn48 O84", "side_Å": 12.46, "film's_density_g/cm³": 6.17}, "charge": "+1", "hydrogen_is": "a hydroxyl", "atoms_within_4_Å_of_the_defect_or_described_below,_by_their_numbers_in_this_cell,_xyz_in_Å": "H 156: 0.00 0.00 0.00; O 141: 0.66 -0.62 0.39; O 132: -1.47 1.03 -0.02; Zn 25: -2.05 -0.63 0.83; In 0: 2.26 0.50 1.16; O 143: -1.67 -2.22 -0.18; In 21: 0.39 -2.77 0.36; In 16: -1.71 1.13 -2.09; O 87: 0.99 1.92 2.28; Zn 46: 0.10 0.30 3.15; O 126: 0.15 2.10 -2.49; O 151: 2.48 2.12 -0.14; Zn 28: -1.62 2.77 0.67; O 144: -1.62 -0.47 2.83; O 155: -1.61 -0.85 -2.88; O 118: 1.94 -0.63 2.98; Zn 52: 1.29 3.32 0.85; O 121: 0.96 -3.01 -1.88; O 149: 2.70 -0.53 -2.49; In 15: 2.27 1.94 -2.21; O 108: 2.38 -2.91 1.11; Zn 29: -2.47 -2.35 -2.05; Zn 70: 0.00 -2.13 -3.36", "O": "atom 141", "is": "a hydroxyl's O", "neighbours_(and_how_many_O_each_metal_has)": "In at 2.09 Å (5 O), In at 2.17 Å (6 O); H at 0.980 Å", "from_the_defect_Å": 0.98, "in_the_perfect_film": "In at 2.04 Å (5 O), Zn at 2.07 Å (5 O), In at 2.09 Å (6 O)", "moved_from_there_Å": 0.44, "initial-state_shift_in_r²SCAN_eV": 0.51, "of_which_the_change_from_the_perfect_film_eV": 1.14, "absorption_in_the_perfect_film": {"cross-section_in_Mb_at_every_0.5_eV_from_528_eV": {"r²SCAN, whole hole": "0.00 0.00 0.00 0.01 0.04 0.11 0.24 0.43 0.60 0.74 0.78 0.72 0.66 0.69 0.72 0.70 0.69 0.70 0.68 0.66 0.61 0.56 0.52 0.52 0.55 0.56 0.54 0.54 0.54 0.46 0.37 0.31 0.28 0.27 0.28 0.28 0.30 0.34 0.38 0.41 0.43", "r²SCAN, half a hole": "0.00 0.00 0.01 0.03 0.08 0.17 0.29 0.41 0.57 0.77 0.86 0.79 0.76 0.79 0.80 0.80 0.82 0.79 0.80 0.83 0.77 0.68 0.64 0.64 0.65 0.67 0.71 0.75 0.70 0.55 0.43 0.35 0.33 0.32 0.31 0.32 0.35 0.38 0.42 0.46 0.46", "LAK, whole hole": "0.00 0.00 0.00 0.01 0.05 0.12 0.27 0.45 0.60 0.71 0.76 0.72 0.67 0.70 0.72 0.69 0.68 0.66 0.64 0.63 0.57 0.53 0.49 0.49 0.52 0.54 0.52 0.51 0.52 0.46 0.37 0.31 0.27 0.26 0.27 0.28 0.31 0.35 0.39 0.42 0.42"}, "peaks_in_eV_(and_Mb)": {"r²SCAN, whole hole": "532.9 (0.78), 535.0 (0.72), 540.5 (0.56)", "r²SCAN, half a hole": "532.9 (0.86), 536.0 (0.82), 537.4 (0.83), 541.5 (0.75)", "LAK, whole hole": "533.0 (0.76), 534.9 (0.72), 540.5 (0.54)"}, "edge_eV": {"r²SCAN, whole hole": 531.03, "r²SCAN, half a hole": 530.84, "LAK, whole hole": 530.95}, "mean_energy_eV": {"r²SCAN, whole hole": 538.27, "r²SCAN, half a hole": 538.36, "LAK, whole hole": 538.24}}, "absorption_with_the_defect": {"cross-section_in_Mb_at_every_0.5_eV_from_528_eV": {"r²SCAN, whole hole": "0.00 0.00 0.00 0.00 0.00 0.00 0.00 0.01 0.02 0.08 0.20 0.35 0.47 0.62 0.76 0.90 0.96 0.96 0.93 0.93 0.98 1.18 1.27 1.07 0.84 0.69 0.59 0.52 0.46 0.42 0.38 0.33 0.27 0.25 0.25 0.26 0.26 0.26 0.27 0.30 0.34", "r²SCAN, half a hole": "0.00 0.00 0.00 0.00 0.00 0.00 0.01 0.02 0.06 0.13 0.22 0.28 0.40 0.52 0.58 0.71 0.84 0.83 0.79 0.79 0.82 0.94 1.15 1.36 1.34 1.14 0.96 0.82 0.74 0.70 0.60 0.44 0.36 0.34 0.33 0.32 0.32 0.31 0.31 0.36 0.40", "LAK, whole hole": "0.00 0.00 0.00 0.00 0.00 0.00 0.00 0.00 0.02 0.06 0.17 0.33 0.45 0.61 0.79 0.94 1.00 1.00 0.95 0.90 0.94 1.13 1.23 1.04 0.81 0.68 0.59 0.52 0.46 0.42 0.38 0.33 0.28 0.25 0.25 0.25 0.25 0.25 0.27 0.29 0.33"}, "peaks_in_eV_(and_Mb)": {"r²SCAN, whole hole": "536.1 (0.97), 538.9 (1.28)", "r²SCAN, half a hole": "536.1 (0.85), 539.7 (1.39)", "LAK, whole hole": "536.3 (1.00), 538.9 (1.23)"}, "edge_eV": {"r²SCAN, whole hole": 533.16, "r²SCAN, half a hole": 533.28, "LAK, whole hole": 533.25}, "mean_energy_eV": {"r²SCAN, whole hole": 539.08, "r²SCAN, half a hole": 539.72, "LAK, whole hole": 539.07}}, "change_from_the_perfect_film_eV": {"edge": {"r²SCAN, whole hole": 2.12, "r²SCAN, half a hole": 2.43, "LAK, whole hole": 2.3}, "mean energy": {"r²SCAN, whole hole": 0.81, "r²SCAN, half a hole": 1.36, "LAK, whole hole": 0.83}}, "run_times": ["r²SCAN ground state, with core levels and field gradients, in VASP, 2 runs (156 to 157 atoms): 484 to 585 s each on 16 vCPUs (AMD EPYC, Intel Xeon).", "r²SCAN single point with a core hole, and its absorption at that density, in VASP, 2 runs (156 to 157 atoms): 1,529 to 2,239 s each on 16 vCPUs (AMD EPYC, Intel Xeon).", "r²SCAN single point with half a core hole, and its absorption at that density, in VASP, 2 runs (156 to 157 atoms): 1,265 to 2,683 s each on 16 vCPUs (AMD EPYC, Intel Xeon).", "LAK single point with a core hole, and its absorption at that density, in VASP, 2 runs (156 to 157 atoms): 1,562 to 1,628 s each on 16 vCPUs (AMD EPYC, Intel Xeon).", "LAK ground state, with core levels and field gradients, in VASP, 2 runs (156 to 157 atoms): 774 to 831 s each on 16 vCPUs (AMD EPYC)."]}